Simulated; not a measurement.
{"formula": "RhAsTe", "space_group": "P2_13", "property": "lattice thermal conductivity", "of": {"temperature_K": 300}, "method": {"name": "the phonons' Boltzmann equation with three-phonon, four-phonon and isotope scattering, and wave-like tunnelling between branches, on forces from r²SCAN", "program": "The DFT code, phono3py 4.13 and FourPhonon 1.3, with our own scripts for the force constants", "known_error": "In our test of r²SCAN near 300 K on 44 crystals that are bonded in three dimensions, it lay typically 13% above single crystals' measured values and 50% above polycrystals', and one in ten was off by a factor of 2."}, "notes": ["The conductivity is a mean over directions, for the perfect lattice as it is at 0 K, whether or not that survives to this temperature.", "The force constants were fitted to the forces in 90 randomly displaced supercells, with Born charges found by perturbation theory with r²SCAN.", "The strongest bonds set the cubic forces' share, which says little of a loosely held atom.", "The carriers' medians are weighted by the heat that each mode carries, and that of the free path needn't be the product of the other two. These medians follow whichever modes still carry the heat, so more scattering can raise them.", "Branches are counted from the lowest at each wavevector.", "The phonons' mesh has 729 wavevectors, and a listed mode's share of the heat is that of all its equivalent wavevectors together. The modes nearest Γ also stand for the longer waves that the mesh misses, so their shares, and those of the lowest frequencies, depend on the mesh.", "Tunnelling between branches is in the conductivity, and is left out of the shares of the heat and of the medians.", "The grains' walls are taken to scatter every phonon.", "The crystal is taken as perfectly ordered, and any mixing of its elements on one kind of site, as in a solid solution, would usually lower the conductivity, and greatly if their masses differ widely.", "Wavevectors q are in the reciprocal axes of the conventional cell.", "The values leave out spin–orbit coupling."], "caution": "The crystal's structure or ground state is in some doubt; see the notes after the results.", "structure": {"cell": {"a": 6.204}, "sites": [["Rh", "4a", 0.2608, 0.2608, 0.2608], ["As", "4a", 0.8721, 0.8721, 0.8721], ["Te", "4a", 0.6281, 0.6281, 0.6281]], "relaxed_in": "r²SCAN", "starting_structure": "a calculated one from the Alexandria database"}, "values": {"conductivity_W_per_m_K": 19, "isotopically_pure_conductivity_W_per_m_K": 20, "conductivity_in_100_nm_grains_W_per_m_K": 10, "frequency_below_which_heat_is_carried_in_100_nm_grains_cm-1": {"50%": 92, "90%": 181}, "percent_of_heat_by_the_lowest_three_branches_in_100_nm_grains": 53, "lattice_thermal_diffusivity_mm2_per_s": 9.9, "isochoric_heat_capacity_MJ_per_m3_K": 1.95, "heat_carriers": {"median_free_path_nm": 87, "median_speed_km_per_s": 2.7, "median_lifetime_ps": 30, "percent_of_heat_capacity_that_carries_half_the_heat": 2.3}, "frequency_below_which_heat_is_carried_cm-1": {"50%": 72, "90%": 164}, "percent_of_heat_by_frequency_cm-1": {"0 to 20": 5, "20 to 40": 14, "40 to 60": 18, "60 to 80": 19, "80 to 100": 15, "100 to 120": 5, "120 to 140": 6, "140 to 160": 5, "160 to 180": 5, "180 to 200": 4, "over 200": 2}, "percent_of_heat_by_branch": {"1": 26, "2": 23, "3": 21, "4": 4, "5": 3, "6": 1, "7 to 36": 22}, "modes_that_carry_the_most_heat": [{"branch": 3, "at": "q = (1/9, 1/9, 0)", "equivalent_wavevectors": 12, "frequency_cm-1": 44, "speed_km_per_s": 5.1, "lifetime_ps": 64, "percent_of_heat": 3.9}, {"branch": 3, "at": "q = (1/9, 0, 0)", "equivalent_wavevectors": 6, "frequency_cm-1": 34, "speed_km_per_s": 5.6, "lifetime_ps": 88, "percent_of_heat": 3.7}, {"branch": 2, "at": "q = (1/9, 0, 0)", "equivalent_wavevectors": 6, "frequency_cm-1": 17, "speed_km_per_s": 2.8, "lifetime_ps": 230, "percent_of_heat": 2.6}, {"branch": 1, "at": "q = (1/9, 1/9, 0)", "equivalent_wavevectors": 12, "frequency_cm-1": 24, "speed_km_per_s": 2.9, "lifetime_ps": 130, "percent_of_heat": 2.5}, {"branch": 2, "at": "q = (1/9, 1/9, 0)", "equivalent_wavevectors": 12, "frequency_cm-1": 30, "speed_km_per_s": 3.4, "lifetime_ps": 90, "percent_of_heat": 2.5}, {"branch": 3, "at": "q = (2/9, 1/9, 1/9)", "equivalent_wavevectors": 24, "frequency_cm-1": 74, "speed_km_per_s": 4.6, "lifetime_ps": 31, "percent_of_heat": 2.3}, {"branch": 1, "at": "q = (1/9, 0, 0)", "equivalent_wavevectors": 6, "frequency_cm-1": 17, "speed_km_per_s": 2.8, "lifetime_ps": 200, "percent_of_heat": 2.3}, {"branch": 3, "at": "q = (1/9, 1/9, 1/9)", "equivalent_wavevectors": 8, "frequency_cm-1": 52, "speed_km_per_s": 4.9, "lifetime_ps": 59, "percent_of_heat": 2.0}], "heat_capacity_weighted_anharmonic_linewidth_percent_of_frequency": 0.21, "cubic_forces_at_classical_thermal_displacements_percent_of_harmonic": 12, "four_phonon_percent_of_heat_carrying_phonons_scattering": 5, "tunnelling_percent_of_conductivity": 1}, "ground_state": {"method": "r²SCAN", "program": "dft", "energy_above_hull_meV_per_atom": 8, "magnetic_order": "none"}, "notes_on_the_results": {"notes": ["The conductivity would be 8% higher without four-phonon scattering, and 3% lower in the relaxation-time approximation.", "Our own correction for the longest sound waves, which phono3py's mesh samples poorly, gives 8% of the conductivity.", "By the fitted force constants, the lowest optical mode at Γ is 104 cm⁻¹, with 62% of its kinetic energy on Te, 22% on As and 16% on Rh; and the lowest mode of the waves that double the cell, at X, is 72 cm⁻¹, moving the atoms mostly across the wavevector, with 47% of its kinetic energy on Te, 29% on Rh and 24% on As. A mode can be low because its atoms are heavy, so these shares needn't show which atom is held most loosely.", "A separate calculation of its harmonic spectrum, by frozen waves, found no imaginary mode at its own wavevectors.", "The remaining notes are on the crystal's structure and ground state.", "The crystal lies 8 meV per atom above another structure of this formula, one built by analogy in space group Pbca.", "Without spin–orbit coupling, a narrow gap in r²SCAN of a compound of Sb, Te, Hg or Tl can be too wide as well as too narrow."]}, "run_times": {"this_property": ["Drawing of randomly displaced supercells: 2 s on 4 vCPUs (AMD EPYC).", "r²SCAN single point, 82 runs: from 9 s (48 atoms, 6 k-points) to 48 s (60 atoms, 18 k-points) on 16 vCPUs (AMD EPYC), summing to 23 min.", "r²SCAN single point, 12 runs (36 atoms): from 30 s to 35 s (both of those: 2×2×2 k-mesh) on 4 vCPUs (AMD EPYC), summing to 6.4 min.", "r²SCAN DFPT permittivity and Born charges with their ground state (12 atoms, 5×5×5 k-mesh, further k-points of its own for the field's response): 32 s on 16 vCPUs (AMD EPYC).", "phono3py and FourPhonon, phonon Boltzmann transport with three-phonon scattering and randomly sampled four-phonon processes, after a fit of force constants to given forces (12 atoms, 729 three-phonon q-points): 2.0 min on 16 vCPUs (AMD EPYC).", "Together these used 7.4 vCPU-hours."]}}